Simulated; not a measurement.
{"formula": "La4MgMn3O12", "space_group": "P-1", "property": "magnetic moments under pressure", "method": {"name": "r²SCAN+U (U = 1.7 eV on Mn), from cells of slightly less and more volume with the shape and atoms relaxed, at 0 K", "program": "dft", "known_error": "In our tests of r²SCAN on three strongly magnetic metals, the net moment's fall with pressure was within 12% of the measured one in two of them, but three times too small in YFe₂, and in 29 crystals whose d ln m/d ln V was 1 or more, another meta-GGA found no magnetic order in half, and typically differed by a factor of two in the rest."}, "notes": ["The remaining notes are on the crystal's structure and ground state.", "r²SCAN+U can choose the wrong magnetic order, or give one to a crystal that really has none."], "caution": "Some of these results are doubtful; see the notes after them.", "values": {"log_moment_slope_with_log_volume": null, "hydrostatic_bulk_modulus_GPa": null}, "structure": {"cell": {"a": 5.533, "b": 5.519, "c": 7.811, "alpha": 90.22, "beta": 90.02, "gamma": 90.09}, "sites": [["La", "2i", 0.0095, 0.4744, 0.7525], ["La", "2i", 0.4977, 0.9762, 0.7525], ["Mg", "1a", 0, 0, 0], ["Mn", "1b", 0, 0, 0.5], ["Mn", "1e", 0.5, 0.5, 0], ["Mn", "1h", 0.5, 0.5, 0.5], ["O", "2i", 0.0662, 0.9891, 0.2603], ["O", "2i", 0.2269, 0.7194, 0.5394], ["O", "2i", 0.233, 0.7153, 0.9648], ["O", "2i", 0.2805, 0.2244, 0.5388], ["O", "2i", 0.286, 0.2302, 0.9646], ["O", "2i", 0.4282, 0.4898, 0.2548]], "relaxed_in": "r²SCAN+U (U = 1.7 eV on Mn)", "starting_structure": "a guess, made by putting other elements into another crystal's structure, and relaxing or resizing it with learned potentials"}, "ground_state": {"method": "r²SCAN+U", "program": "dft", "energy_above_hull_meV_per_atom": 2, "magnetic_order": "ferromagnetic"}, "notes_on_the_results": {"notes": ["Under pressure the cell's shape doesn't follow smoothly, so the numbers that follow may be far off, and don't count as results. With 2% less and more volume (steps of 0.02 in ln V), and the shape and atoms relaxed, in the same magnetic order, the pressure changes by +3.23 and −3.13 GPa, which is a bulk modulus of 159 GPa. Each 1% of volume changes a by 0.20%, b by 0.40% and c by 0.39%, and the angles too. The integral of the spin density's size, which is 0.60 μB per atom, changes by −0.07% when squeezed and by +1.44% when stretched. Those make no single slope, as where the spin state changes. The squeezed side alone gives a d ln m/d ln V of 0.03 and the stretched side 0.72, and neither counts as a result.", "Its elastic constants didn't settle whether the structure is mechanically stable, and these results are for it with its symmetry kept.", "The remaining notes are on the crystal's structure and ground state.", "The crystal comes out as a metal with its U, which suits insulators: a U favours moments, and an order of charges or orbitals that would open a gap can be missed."]}, "run_times": {"this_property": ["r²SCAN+U relaxation in a fixed cell, 11 runs (20 atoms, 378 k-points, spin-polarised): from 3.4 min (11 steps) to 9.6 min (17 steps) on 16 vCPUs (AMD EPYC), summing to 66 min."]}}